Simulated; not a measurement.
{"series": "recombinative desorption, as the reaction changes (crystal: Ge; face: (001)-2×1; cover of the other sites: H; site: neighbouring atoms of two dimers in one row; a guest atom: with one C atom as the first atom's partner in its dimer)", "what_changes": "the reaction", "about": "These values are gathered from the members' own records, and the series may have further members that aren't given here. A pair of members is compared in the methods that have both. The methods disagree on it if two put it in opposite orders, each by more than any stated margin, and it's otherwise too close to tell if one is within that margin. Signs are counted likewise. A percentage is null where the mean size is within the margin. Agreement between methods doesn't show that they're right.", "quantities": [{"quantity": "the reaction energy, in eV", "methods_and_checks": [{"for": ["Cl* + H* → HCl(g), at neighbouring atoms of two dimers in one row (Ge–Cl and Ge–H)"], "about": "Plane-wave PAW DFT on slabs in the DFT code, with no zero-point terms. A learned potential proposed the structures, r²SCAN+rVV10 converged them, and any other method is a single point on those. This sort of step missed our check against measurements. Against 6 measured barriers to the desorption of H₂ from Si, Ge and diamond, and of HCl and HBr from Ge, with zero-point terms added and the lowest of our mechanisms for each, r²SCAN+rVV10 was off by 0.33 eV on average (15% of their mean size), and too high in 4. On the same structures the error was 0.34 eV (15%) in HSE06-D3(BJ), 0.43 eV (19%) in rev-vdW-DF2, 0.49 eV (21%) in RPBE. Of 8 differences over 0.3 eV between those cases, r²SCAN+rVV10 had the right sign in 8, and was off by 0.63 eV (39%) on average. Most of the references rest on desorption peaks with an assumed prefactor, and are uncertain by about 15%. The largest misses, on diamond, are each for one mechanism. RPBE has no dispersion term, so can put a state that dispersion binds, as it does a large adsorbed molecule, far too high. The methods' agreement is therefore also counted without it."}, {"for": ["H* + H* → H₂(g), at neighbouring atoms of two dimers in one row (Ge–H and Ge–H)"], "about": "Plane-wave PAW DFT on slabs in the DFT code, with no zero-point terms. A learned potential proposed the structures, r²SCAN+rVV10 converged them, and any other method is a single point on those. This sort of step missed our check against measurements. Against 6 measured barriers to the desorption of H₂ from Si, Ge and diamond, and of HCl and HBr from Ge, with zero-point terms added and the lowest of our mechanisms for each, r²SCAN+rVV10 was off by 0.33 eV on average (15% of their mean size), and too high in 4. On the same structures the error was 0.34 eV (15%) in HSE06-D3(BJ), 0.43 eV (19%) in rev-vdW-DF2, 0.49 eV (21%) in RPBE. Of 8 differences over 0.3 eV between those cases, r²SCAN+rVV10 had the right sign in 8, and was off by 0.63 eV (39%) on average. Most of the references rest on desorption peaks with an assumed prefactor, and are uncertain by about 15%. The largest misses, on diamond, are each for one mechanism. RPBE has no dispersion term, so can put a state that dispersion binds, as it does a large adsorbed molecule, far too high. The methods' agreement is therefore also counted without it. A value “on a cluster” is a hybrid's on the slab, corrected to the named method on a cluster that is cut from it, and so isn't independent of that hybrid's."}], "members": [{"member": "Cl* + H* → HCl(g), at neighbouring atoms of two dimers in one row (Ge–Cl and Ge–H)", "r²SCAN+rVV10": 2.41, "HSE06-D3(BJ)": 2.43, "rev-vdW-DF2": 1.95, "RPBE": 1.66}, {"member": "H* + H* → H₂(g), at neighbouring atoms of two dimers in one row (Ge–H and Ge–H)", "r²SCAN+rVV10": 1.62, "HSE06-D3(BJ)": 1.67, "rev-vdW-DF2": 1.14, "RPBE": 1.02, "ωB97M-V on a cluster": 1.78}], "agreement": {"margin": 0.03, "all methods but RPBE and ωB97M-V on a cluster": {"on_each_member's_sign": {"agree": 2, "disagree": 0}, "on_each_pair's_order": {"agree": 1, "disagree": 0}}, "all methods": {"on_each_member's_sign": {"agree": 2, "disagree": 0}, "on_each_pair's_order": {"agree": 1, "disagree": 0}}, "HSE06-D3(BJ) against r²SCAN+rVV10": {"on_each_member's_sign": {"agree": 2, "disagree": 0}, "on_each_pair's_order": {"agree": 1, "disagree": 0}, "mean_difference": 0.035, "mean_absolute_difference_as_percent_of_the_mean_size": 1.7, "mean_absolute_difference_in_changes_between_members_as_percent_of_their_mean_size": 3.8}, "rev-vdW-DF2 against r²SCAN+rVV10": {"on_each_member's_sign": {"agree": 2, "disagree": 0}, "on_each_pair's_order": {"agree": 1, "disagree": 0}, "mean_difference": -0.47, "mean_absolute_difference_as_percent_of_the_mean_size": 23.3, "mean_absolute_difference_in_changes_between_members_as_percent_of_their_mean_size": 2.5}, "RPBE against r²SCAN+rVV10": {"on_each_member's_sign": {"agree": 2, "disagree": 0}, "on_each_pair's_order": {"agree": 1, "disagree": 0}, "mean_difference": -0.675, "mean_absolute_difference_as_percent_of_the_mean_size": 33.5, "mean_absolute_difference_in_changes_between_members_as_percent_of_their_mean_size": 19.0}}}]}